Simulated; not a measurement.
{"formula": "CsSrF3", "space_group": "Pm-3m", "property": "lattice thermal conductivity", "of": {"temperature_K": 300}, "method": {"name": "harmonic phonons by finite displacements in r²SCAN", "program": "Our DFT code for the forces and phonopy 4.13 for the interpolation, with our own scripts for the force constants and sums", "known_error": "In our tests of r²SCAN, 11 of 136 crystals with a measured structure had an imaginary mode, and in 7 crystals whose lowest mode was at 20i to 73i cm⁻¹, VASP's lay within 9 cm⁻¹ of it."}, "notes": ["The remaining notes are on the crystal's structure and ground state.", "The gap of a halide in r²SCAN is typically 25 to 35% too narrow, by our tests."], "caution": "Some of these results are doubtful; see the notes after them.", "structure": {"cell": {"a": 4.763}, "sites": [["Cs", "1a", 0, 0, 0], ["Sr", "1b", 0.5, 0.5, 0.5], ["F", "3c", 0, 0.5, 0.5]], "relaxed_in": "r²SCAN", "starting_structure": "a calculated one from the Materials Project"}, "values": {"conductivity_W_per_m_K": null}, "ground_state": {"method": "r²SCAN", "program": "our DFT code", "energy_above_hull_meV_per_atom": 18, "magnetic_order": "none"}, "notes_on_the_results": {"notes": ["No conductivity was calculated, since the Boltzmann equation needs every phonon to be real.", "There are imaginary modes at 7 of the 14 wavevectors that were calculated. The lowest calculated mode is 57i cm⁻¹ at R. It has 100% of its kinetic energy on F. F moves furthest. So the crystal would distort at 0 K, unless zero-point motion prevents it. Heat can make such a structure stable, which harmonic phonons can't show."]}, "run_times": {"this_property": ["Our DFT code, r²SCAN single point, 25 runs: from 6 s (5 atoms, 128 k-points) to 29 s (20 atoms, 32 k-points) on 4 vCPUs (AMD EPYC), summing to 8.9 min.", "Our DFT code, r²SCAN single point, 14 runs (40 atoms, 16 k-points): 15 to 20 s each on 16 vCPUs (AMD EPYC), summing to 4.2 min.", "Our DFT code, r²SCAN DFPT permittivity and Born charges with their ground state (5 atoms, 5×5×5 k-mesh, further k-points of its own for the field's response): 14 s on 4 vCPUs (AMD EPYC).", "phonopy, phonon spectrum and thermal properties from given force constants (5 atoms): 2 s on 4 vCPUs (Intel Xeon).", "phonopy, phonon density of states from given force constants (5 atoms): 3 s on 4 vCPUs (Intel Xeon).", "Together these used 1.7 vCPU-hours."]}}